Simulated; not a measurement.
{"subject": "Diffusion of one Cu adatom on one layer of pseudomorphic Ru on Pt(111)", "series": ["Adatoms on one layer of pseudomorphic Ru on Pt(111), in which the adatom changes", "Cu adatoms on Pt(111), with a pseudomorphic cap beneath them, in which the cap changes"], "substrate": "The cell has Pt₄₈Ru₁₆ and one adatom, in 11.08 × 11.08 Å at 60°, and is 22.3 Å high. It was cut from the fcc crystal (a = 3.918 Å in PBEsol), with close-packed rows along x, and its lowest 32 atoms are held. The added element's arrangement is a chosen model, begun on the sites that continue the metal's own stacking, and wasn't compared with others, such as mixed, clustered or misfitted ones. The clean slab was relaxed in each semilocal method, also from one random shake, which found nothing lower by over 0.02 eV. No other reconstruction was tried, whatever the real face does.", "method": {"PBEsol": "Plane-wave PAW in the DFT code, with a cutoff of 420 eV (the middle of a smooth one), 3 × 3 k-points centred on Γ, Gaussian smearing of 0.15 eV extrapolated to zero, and a dipole correction. Sites and saddles were run without spin, unless a test of each found a lower magnetic state. Each site and saddle is converged to 0.03 eV/Å on DFT's own forces, and each saddle's DFT curvature along its path is negative or nearly zero, unless a doubt says otherwise. Forces had an SCF tolerance of 1e-6 eV an atom, which is looser than the default. Each energy had the default, and the program's search for lower electronic states. In a magnetic slab that search keeps the order of the slab's moments.", "r²SCAN+rVV10": "Converged in the same way at its own lattice constant (+0.2%), with a cutoff of 570 eV. Its points began at PBEsol's, and it had no search of its own for other sites or paths.", "RPBE": "Converged in the same way at its own lattice constant (+1.9%), with a cutoff of 420 eV. Its points began at PBEsol's, and it had no search of its own for other sites or paths.", "search": "The learned potential PET-MAD-S v1.6.0 and then PET-OMAD-S v1.0.0, corrected to this case's 33 PBEsol points, proposed the structures. From 12 unlike places it found 4 sites and traced 6 paths between sites, and 6 exchanges with one surface atom, of which DFT followed the lowest if it came within about 0.6 eV of the hops. Every energy here is DFT's, but which sites a saddle joins, and the stability of each point in other directions, rest on that corrected potential. An exchange that DFT didn't follow can still end far below the adatom's lowest site.", "left_out": "The energies have no zero-point or thermal part, and no spin–orbit coupling. The cell is neutral, and the surface has no defects but those named."}, "known_errors": ["No measurement on a strained, capped, alloyed or partly covered metal was compared. Against 87 measured barriers on flat faces, mostly of metals, r²SCAN+rVV10's median error is 26% (0.08 eV), more often too high than too low, which misses our mark of 20%. Between cases that share an adatom or a substrate and differ by over 0.1 eV, it has the right order in 169 of 186 pairs, with a mean error of 47% of the mean difference. The measurements have errors too, and those of different laboratories sometimes differ severalfold. On the 67 that all three have, the median errors are 25% in r²SCAN+rVV10, 26% in PBEsol and 19% in RPBE.", "Against 26 measured adsorption energies of metal atoms, nearly all on metals, r²SCAN+rVV10's median error is 26% (0.53 eV; always guessing the measured median gives 15%), and it binds too strongly in 21. That misses our mark of 10%.", "A harder search from other starts, begun on another potential, was made for 24 random cases of this sort. It changed none of 31 barriers by over 0.03 eV, and 2 more had a value in only one of the searches. Rearranged structures are only met by chance, and it met one over 0.1 eV below the usual search's lowest in 1 of those cases. In one its lowest site was 1.6 eV (20%) higher.", "In 15 random cases on flat metals, two more layers with a finer k-mesh and more vacuum changed barriers by a mean of 0.01 eV (2% of their mean size) and at most 0.03 eV, and adsorption energies by a mean of 0.04 eV (1% or less of their mean size) and at most 0.14 eV. In 1 case the larger cell gave no barrier. In one more the two cells' lowest sites were unlike structures, 2.8 eV apart.", "In 11 random cases on flat metals, a wider cell changed barriers by a mean of 0.01 eV (3% of their mean size) and at most 0.07 eV, and adsorption energies by a mean of 0.04 eV (1% of their mean size) and at most 0.11 eV. In one more the two cells' lowest sites were unlike structures, 1.1 eV apart."], "meanings": "An adsorption energy is from the clean slab and the free atom, and is negative where the atom binds. A barrier for hopping is the highest saddle on the lowest route that was found from the adatom's lowest site to a copy of it, less that site's energy. A structure counts as rearranged, and not as a site, if an atom of the slab has left its place, or if the adatom lies over 2 Å below where it would touch the slab from above (by covalent radii).", "doubts": ["Some of these results are doubtful; see the notes after them."], "energies_eV": {"barrier for hopping, in the easiest direction": {"PBEsol": 0.195, "r²SCAN+rVV10": 0.18, "RPBE": 0.156}, "adsorption energy": {"PBEsol": -3.96, "r²SCAN+rVV10": -3.956, "RPBE": -3.11}}, "agreement_between_methods": ["The barrier for hopping spans 0.039 eV among these 3 methods, or 22% of their mean size.", "The adsorption energy spans 0.850 eV among these 3 methods, or 23% of their mean size.", "They agree on the sign of each energy that more than one of them gives."], "rates_per_second": {"about": "At 25, 100, 250 and 400 °C, for crossing one copy of that saddle from the site that its barrier counts from, by transition-state theory with no tunnelling or recrossing. Every method takes PBEsol's prefactors, which treat the adatom alone, on a held slab, as a quantum harmonic oscillator. The prefactors haven't been checked against measurements, and an error of 0.1 eV in a barrier changes a rate 49-fold at 25 °C and 5.6-fold at 400 °C.", "hopping, in the easiest direction": {"prefactor": "2.7e12, 2.7e12, 2.7e12, 2.7e12 (from vibrations of 3.4, 3.4 and 5.4 THz at the site, and 4.2 and 5.6 THz across the saddle)", "note": "The barrier is under 3 kT from 400 °C in RPBE. The motion is then no longer by separate hops, and the rate is only a scale.", "PBEsol": "1.4e9, 6.2e9, 3.5e10, 9.3e10", "r²SCAN+rVV10": "2.4e9, 9.9e9, 4.9e10, 1.2e11", "RPBE": "6.2e9, 2.1e10, 8.4e10, 1.8e11", "fastest_over_slowest": "4.6, 3.4, 2.4, 2"}}, "routes_in_PBEsol": {"barrier for hopping, in the easiest direction": "Routes of this height span the whole plane. On the corrected potential one of them has 4 moves, of 1.6, 1.6, 1.6 and 1.6 Å, and advances by (-2.8, -4.8) Å."}, "sites_and_saddles_in_PBEsol": {"lowest site": {"place": "an hcp hollow (above an atom of the second layer)", "nearest_neighbours_A": "3 Ru at 2.45", "height_over_the_clean_slab's_outermost_atom_A": 1.69, "most_displaced_atom_of_the_slab": "Ru, by 0.25 Å", "adatom's_Bader_charge_e": 0.05, "adatom's_Hirshfeld_moment_muB": 0.0, "change_in_the_work_function_eV": -0.27, "atoms_around_the_adatom_A": "Cu 0.00 0.00 0.00; Ru 1.56 0.90 -1.65; Ru -1.56 0.90 -1.65; Ru 0.00 -1.80 -1.65; Ru 0.00 3.20 -1.70; Ru 2.77 -1.60 -1.70; Ru -2.77 -1.60 -1.70; Pt 0.00 0.00 -3.66"}, "saddle of the hop": {"energy_over_the_lowest_site_eV": 0.195, "place": "a bridge", "nearest_neighbours_A": "2 Ru at 2.39", "height_over_the_clean_slab's_outermost_atom_A": 1.8, "most_displaced_atom_of_the_slab": "Ru, by 0.22 Å", "adatom's_Bader_charge_e": 0.07, "adatom's_Hirshfeld_moment_muB": 0.0, "change_in_the_work_function_eV": -0.33, "adatom's_rough_share_of_the_motion_along_the_path": 0.95, "atoms_around_the_adatom_A": "Cu 0.00 0.00 0.00; Ru 0.82 -1.35 -1.79; Ru -0.76 1.39 -1.79; Ru -2.00 -1.16 -1.78; Ru 2.19 1.26 -1.75; Pt 0.74 0.43 -3.81; Ru -3.38 1.26 -1.79; Ru -0.59 -3.56 -1.79; Ru 3.53 -1.18 -1.81; Ru 0.74 3.65 -1.81"}, "other site 1": {"energy_over_the_lowest_site_eV": 0.003, "place": "an hcp hollow (above an atom of the second layer)", "nearest_neighbours_A": "3 Ru at 2.45", "height_over_the_clean_slab's_outermost_atom_A": 1.68, "most_displaced_atom_of_the_slab": "Ru, by 0.14 Å", "adatom's_Bader_charge_e": 0.05, "adatom's_Hirshfeld_moment_muB": 0.0, "change_in_the_work_function_eV": -0.27, "atoms_around_the_adatom_A": "Cu 0.00 0.00 0.00; Ru 1.56 0.90 -1.65; Ru 0.00 -1.81 -1.65; Ru -1.56 0.90 -1.65; Ru 2.77 -1.60 -1.69; Ru 0.00 3.19 -1.69; Ru -2.77 -1.60 -1.69; Pt 0.00 0.00 -3.66"}}, "clean_surface": {"work_function_eV": {"PBEsol": 5.38, "r²SCAN+rVV10": 5.28, "RPBE": 5.05}, "top_layer's_d_band_centre_from_the_Fermi_level_eV": {"PBEsol": {"Ru": -1.43}}, "largest_Hirshfeld_moment_of_an_atom_muB": {"PBEsol": 0.0, "r²SCAN+rVV10": 1.09, "RPBE": 0.0}}, "free_atom": {"moment_muB": {"PBEsol": 1.0, "r²SCAN+rVV10": 1.0, "RPBE": 1.0}}, "notes_on_the_results": {"doubts": ["For the saddle of the hop, the program warned in r²SCAN+rVV10 that it couldn't confirm the electronic state as the lowest.", "The clean slab is magnetic in r²SCAN+rVV10 (up to 1.09 μB on an atom), but not in PBEsol and RPBE. That magnetism may be an error of the functional, which its values then carry."]}, "run_times": ["r²SCAN+rVV10 relaxation of a bulk metal in the DFT code (1 atoms): 10 s on 8 vCPUs (AMD EPYC).", "r²SCAN+rVV10 relaxation of a clean slab (64 atoms): 2,249 s on 16 vCPUs (AMD EPYC).", "PBEsol relaxation of a bulk metal in the DFT code (1 atoms): 7 s on 8 vCPUs (AMD EPYC).", "PBEsol relaxation of a clean slab, 2 runs (64 atoms): 178 to 237 s each on 16 vCPUs (AMD EPYC).", "search for sites and paths on the learned potential PET-MAD-S v1.6.0 (65 atoms): 310 s on 8 vCPUs (AMD EPYC).", "PBEsol single points that steer the search in the DFT code, 5 runs (65 atoms): 10 to 18 s each on one H100.", "search for sites and paths on the learned potential PET-OMAD-S v1.0.0, corrected to the DFT points so far, 4 runs (65 atoms): 147 to 386 s each on 8 vCPUs (AMD EPYC, Intel Xeon).", "PBEsol points that settle a minimum, and its search for lower states, in the DFT code, 2 runs (65 atoms): 37 s each on one H100.", "PBEsol points that settle a saddle, and its search for lower states, in the DFT code, 3 runs (65 atoms): 36 to 46 s each on one H100.", "PBEsol single point of a clean slab, with the search for lower states, in the DFT code (64 atoms): 404 s on 16 vCPUs (Intel Xeon 6975P-C).", "PBEsol states of a free atom in the DFT code (1 atoms): 11 s on 8 vCPUs (AMD EPYC).", "PBEsol single points for the adatom's vibrations in the DFT code, 2 runs (65 atoms): 19 to 24 s each on one H100.", "r²SCAN+rVV10 single point of a clean slab, with the search for lower states, in the DFT code (64 atoms): 749 s on 16 vCPUs (AMD EPYC).", "r²SCAN+rVV10 states of a free atom in the DFT code (1 atoms): 40 s on 8 vCPUs (AMD EPYC).", "r²SCAN+rVV10 points that settle a minimum, and its search for lower states, in the DFT code, 2 runs (65 atoms): 54 to 115 s each on one H100.", "r²SCAN+rVV10 points that settle a saddle, and its search for lower states, in the DFT code, 2 runs (65 atoms): 156 s each on one H100.", "RPBE relaxation of a bulk metal in the DFT code (1 atoms): 8 s on 8 vCPUs (AMD EPYC).", "RPBE relaxation of a clean slab, 2 runs (64 atoms): 132 to 281 s each on 16 vCPUs (AMD EPYC).", "RPBE single point of a clean slab, with the search for lower states, in the DFT code (64 atoms): 289 s on 16 vCPUs (AMD EPYC).", "RPBE states of a free atom in the DFT code (1 atoms): 11 s on 8 vCPUs (AMD EPYC).", "RPBE points that settle a minimum, and its search for lower states, in the DFT code, 2 runs (65 atoms): 42 to 46 s each on one H100.", "RPBE points that settle a saddle, and its search for lower states, in the DFT code, 2 runs (65 atoms): 60 to 87 s each on one H100."]}